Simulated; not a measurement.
{"material": "amorphous SiO₂/largely crystalline HfO₂ with an oxide layer of 50% Ra and 50% Th", "family": "dipole layers between amorphous silica and largely crystalline hafnia", "design": {"dopant": "Ra", "codopant": "Th", "share": 50}, "added_cations_1e14_per_cm2": {"Ra": 3.63, "Th": 3.63}, "method": "Learned potentials made this structure. NEP89 quenched the two films, and PET-MAD relaxed them, and then, with every mass set to 25 u, melted the middle of the stack at 5000 K, held it at 3200 K for 4.5 ps, cooled it to 1400 K in 9 ps and then to 100 K, and relaxed it. r²SCAN at 500 eV (PAW, Γ point, dipole correction) then relaxed it for up to 12 steps, towards 0.12 eV/Å. Atoms tagged 0 stayed where the potentials put them, and those tagged 2 moved as one body. The undoped stacks' and crystalline oxides' values were calculated beforehand in the DFT code, with the same PAW files. A threshold shift is the vacuum step of a blank, which is the same stack with a layer of HfO₂, less this stack's.", "check_against_measurements": "This method missed its check: for six elements, differences between mean shifts were 0.32 V off, where 0.25 was allowed and predicting no change gives 0.44. That supports a large change's direction, and not its size. The other quantities are unchecked. No measured shift was compared for Ra. No measured shift was compared for Th.", "limits": "There is no silicon channel, gate metal or fixed charge, and the layer was put at the interface by hand. The potentials have no explicit long-range electrostatics. PET-MAD's energies favour large dipoles more than r²SCAN's do, so it probably exaggerates differences between layers. The slab's free faces can set its gap. The melt's height is fixed by an assumed volume for each oxide, which the added thickness mostly repeats.", "note": "This is one small glass. Its step scatters from glass to glass by 0.6 to 1.2 V, depending on the layer, so only the mean of many is a prediction. A state's shares are as the DFT code divides it among the atoms, and another division would give other shares.", "zero_of_the_shifts": "The blank only adds HfO₂ to HfO₂, which should shift nothing, yet its vacuum step lies 0.26 ± 0.05 V from that of the stack with no layer, for an unknown cause. So the zero of these shifts is unsure by about that much, and those from the blank were mostly more negative than the measured ones.", "threshold_shift_of_all_cells_V": {"mean": -0.759, "standard_error": 0.076, "cells": 128, "mean_from_the_stack_with_no_layer": -0.494}, "r2SCAN": {"vacuum_step_hafnia_less_silica_eV": -0.747, "slab_gap_eV": 4.361, "highest_filled_state_shares": {"O": 0.94, "Si": 0.03, "Hf": 0.0, "Ra": 0.02, "Th": 0.01}, "lowest_empty_state_shares": {"O": 0.44, "Si": 0.04, "Hf": 0.14, "Ra": 0.03, "Th": 0.35}, "threshold_shift_V": -1.03, "largest_force_left_eV_per_angstrom": 0.258, "dopants": {"Ra": {"effective_coordination_number": 5.58, "oxygen_bond_angstrom": 2.79, "share_of_its_oxygens_on_Si": 0.48, "share_of_its_oxygens_on_Hf": 0.67}, "Th": {"effective_coordination_number": 4.94, "oxygen_bond_angstrom": 2.304, "share_of_its_oxygens_on_Si": 0.54, "share_of_its_oxygens_on_Hf": 0.5}}, "Si_O_Si_bridges": 40, "oxygens_on_one_Si": 16, "O_O_bonds": 0}, "structure_from_the_learned_potentials": {"cell_angstrom": [10.5, 10.5, 31.0], "elements": "O O Si O Si Si Si O O O O Si O O O O O O O Si O Si O Si O Si Si O O Si O Si O O O O O Si O O Si O Si Si O O Si O O O O Si Si O O O Si O Si O O O O O O O O Si O Si Si O O O O O Hf O O Hf Hf Hf O O Hf O O O O O Hf O O Hf Hf Hf Hf O O O O O Hf O Hf O O O Hf O O O O O O O Hf Hf Hf Hf Hf O Hf Hf O O O O O O Hf O O Hf O O O Hf O O Hf O O O O Ra O O O O Th Th O O Ra O Th Th O O O Ra Ra O", "tags": "10101110010010010110101010010010010000111011101000000100111001110110001011212111111121122221121212111121122121122222111111212111111121111221111111111111111111111111", "positions_angstrom": [[3.643, 1.322, 10.335], [4.858, 1.587, 7.965], [6.325, 5.811, 10.434], [4.294, 5.002, 7.044], [4.678, 6.978, 12.466], [6.548, 3.343, 14.278], [2.508, 0.33, 11.073], [9.667, 4.363, 6.448], [8.791, 8.791, 8.591], [8.371, 8.261, 18.789], [9.619, 6.216, 8.111], [8.195, 3.984, 7.069], [4.184, 8.13, 11.422], [8.882, 0.385, 5.497], [7.023, 5.058, 6.713], [2.048, 6.906, 10.645], [2.601, 3.229, 6.232], [5.475, 5.374, 18.221], [7.344, 4.573, 10.836], [2.325, 1.642, 6.333], [3.317, 0.21, 12.45], [7.65, 1.052, 6.342], [1.1, 1.146, 11.122], [9.894, 7.629, 8.848], [8.105, 2.899, 13.672], [5.708, 5.776, 7.3], [1.197, 8.036, 6.572], [9.163, 6.494, 17.109], [0.794, 8.129, 8.169], [0.125, 5.529, 7.018], [7.036, 9.608, 11.643], [8.999, 10.402, 8.597], [2.305, 1.253, 7.936], [6.84, 2.054, 10.547], [0.942, 1.291, 5.59], [7.701, 0.554, 7.894], [5.988, 5.991, 8.888], [3.509, 1.893, 8.843], [9.283, 0.405, 10.08], [7.222, 7.088, 10.839], [3.116, 8.004, 10.178], [0.524, 9.231, 5.719], [7.304, 8.113, 12.096], [8.613, 1.342, 13.91], [7.817, 6.389, 21.094], [8.339, 3.732, 8.666], [10.326, 5.664, 16.282], [3.242, 3.494, 8.852], [4.696, 9.592, 7.409], [5.389, 7.23, 6.639], [7.774, 2.646, 6.29], [4.857, 0.524, 6.707], [4.173, 8.086, 7.316], [5.072, 5.726, 11.481], [3.883, 7.493, 8.81], [3.593, 0.827, 5.724], [7.924, 3.177, 10.147], [8.566, 7.624, 12.962], [0.708, 7.2, 11.584], [1.544, 5.079, 7.678], [6.196, 0.616, 5.809], [9.501, 0.872, 12.629], [6.052, 7.649, 13.107], [10.061, 7.539, 10.438], [0.556, 6.672, 5.951], [9.373, 2.853, 10.908], [2.473, 9.512, 10.125], [10.387, 0.167, 6.077], [2.803, 8.039, 6.456], [2.924, 4.26, 7.447], [9.982, 1.334, 11.167], [10.269, 0.291, 7.687], [5.163, 2.875, 22.113], [8.582, 1.08, 22.658], [6.209, 4.607, 23.68], [2.172, 2.579, 18.878], [1.934, 6.353, 24.656], [5.182, 6.331, 22.188], [2.292, 9.688, 18.96], [3.947, 8.22, 18.906], [7.204, 6.508, 18.059], [9.175, 4.662, 20.641], [7.914, 4.74, 18.97], [8.605, 8.159, 22.733], [9.619, 1.104, 24.434], [7.598, 3.013, 21.058], [3.388, 4.584, 20.787], [6.208, 1.106, 23.687], [8.405, 2.854, 24.781], [3.264, 8.105, 24.618], [7.097, 6.359, 23.061], [5.924, 7.823, 19.022], [0.751, 8.061, 21.406], [1.934, 9.85, 24.66], [4.232, 8.097, 22.781], [7.098, 2.855, 23.062], [1.665, 2.834, 20.808], [8.403, 6.349, 24.777], [10.173, 9.81, 20.039], [3.348, 8.101, 20.888], [0.708, 1.117, 21.408], [2.683, 9.859, 22.786], [9.621, 4.605, 24.421], [3.211, 1.084, 20.82], [3.534, 1.082, 18.652], [3.26, 1.102, 24.607], [0.183, 2.846, 23.718], [10.18, 6.42, 19.905], [7.098, 9.856, 23.065], [8.671, 4.601, 22.671], [2.703, 6.332, 22.772], [8.403, 9.85, 24.787], [0.182, 6.352, 23.721], [0.182, 9.85, 23.73], [6.207, 8.106, 23.688], [0.894, 4.6, 25.494], [4.142, 4.621, 22.776], [4.166, 1.095, 22.737], [6.887, 9.776, 18.992], [1.769, 6.338, 20.864], [5.012, 7.812, 15.294], [3.816, 7.94, 16.834], [9.62, 8.105, 24.43], [9.146, 8.044, 20.788], [3.262, 4.606, 24.606], [0.396, 4.366, 17.03], [8.035, 0.937, 19.067], [5.08, 2.334, 18.678], [6.62, 7.178, 16.219], [6.447, 2.729, 15.791], [5.61, 0.813, 15.783], [5.152, 9.86, 22.25], [0.894, 1.105, 25.503], [9.19, 1.081, 20.687], [3.83, 0.994, 16.628], [0.756, 4.62, 21.267], [3.887, 6.799, 13.866], [1.933, 2.852, 24.654], [0.893, 8.099, 25.502], [7.631, 9.712, 21.004], [1.662, 9.874, 20.95], [4.879, 10.074, 19.107], [10.025, 2.834, 20.004], [2.687, 2.866, 22.76], [4.946, 9.704, 14.697], [9.108, 2.533, 17.269], [0.242, 9.497, 16.579], [0.238, 5.764, 12.188], [6.666, 4.899, 13.99], [9.488, 1.049, 15.182], [0.416, 8.097, 18.068], [8.777, 5.287, 12.918], [0.943, 8.358, 12.648], [6.736, 10.258, 16.957], [1.982, 9.664, 14.53], [1.036, 6.759, 16.253], [5.751, 3.94, 19.854], [5.655, 0.778, 12.04], [7.183, 0.528, 14.002], [9.666, 5.28, 14.862], [5.415, 2.45, 13.488], [8.62, 8.887, 15.274], [2.983, 4.713, 17.094], [2.326, 6.769, 18.938]]}, "structure_after_r2SCAN": {"cell_angstrom": [10.5, 10.5, 31.0], "elements": "O O Si O Si Si Si O O O O Si O O O O O O O Si O Si O Si O Si Si O O Si O Si O O O O O Si O O Si O Si Si O O Si O O O O Si Si O O O Si O Si O O O O O O O O Si O Si Si O O O O O Hf O O Hf Hf Hf O O Hf O O O O O Hf O O Hf Hf Hf Hf O O O O O Hf O Hf O O O Hf O O O O O O O Hf Hf Hf Hf Hf O Hf Hf O O O O O O Hf O O Hf O O O Hf O O Hf O O O O Ra O O O O Th Th O O Ra O Th Th O O O Ra Ra O", "tags": "10101110010010010110101010010010010000111011101000000100111001110110001011212111111121122221121212111121122121122222111111212111111121111221111111111111111111111111", "positions_angstrom": [[3.641, 1.323, 10.33], [4.858, 1.587, 7.965], [6.478, 5.908, 10.41], [4.294, 5.002, 7.044], [4.824, 6.842, 12.532], [6.616, 3.481, 14.405], [2.583, 0.288, 11.14], [9.667, 4.363, 6.448], [8.791, 8.791, 8.591], [9.079, 8.295, 18.931], [9.619, 6.216, 8.111], [8.195, 3.984, 7.069], [4.158, 7.916, 11.512], [8.882, 0.385, 5.497], [7.023, 5.058, 6.713], [2.021, 6.82, 10.552], [2.601, 3.229, 6.232], [6.218, 5.367, 18.228], [7.642, 4.798, 10.836], [2.325, 1.642, 6.333], [3.438, 0.216, 12.494], [7.65, 1.052, 6.342], [1.142, 1.051, 11.144], [9.894, 7.629, 8.848], [8.16, 3.133, 13.679], [5.708, 5.776, 7.3], [1.197, 8.036, 6.572], [9.888, 6.566, 17.274], [0.794, 8.129, 8.169], [0.125, 5.529, 7.018], [6.876, 9.755, 11.635], [8.999, 10.402, 8.597], [2.305, 1.253, 7.936], [6.938, 2.286, 10.608], [0.942, 1.291, 5.59], [7.701, 0.554, 7.894], [5.988, 5.991, 8.888], [3.509, 1.893, 8.843], [9.298, 0.396, 10.082], [7.197, 7.312, 10.713], [3.142, 7.916, 10.225], [0.524, 9.231, 5.719], [7.323, 8.28, 12.021], [8.643, 1.545, 13.896], [8.53, 6.416, 21.252], [8.339, 3.732, 8.666], [10.9, 5.77, 16.235], [3.242, 3.494, 8.852], [4.696, 9.592, 7.409], [5.389, 7.23, 6.639], [7.774, 2.646, 6.29], [4.857, 0.524, 6.707], [4.173, 8.086, 7.316], [5.299, 5.639, 11.516], [3.883, 7.493, 8.81], [3.593, 0.827, 5.724], [8.088, 3.324, 10.205], [8.639, 7.884, 12.85], [0.718, 7.125, 11.537], [1.544, 5.079, 7.678], [6.196, 0.616, 5.809], [9.454, 1.012, 12.596], [6.213, 7.576, 13.056], [10.079, 7.58, 10.427], [0.556, 6.672, 5.951], [9.554, 2.879, 10.805], [2.584, 9.457, 10.206], [10.387, 0.167, 6.077], [2.803, 8.039, 6.456], [2.924, 4.26, 7.447], [10.039, 1.344, 11.143], [10.269, 0.291, 7.687], [5.872, 2.902, 22.266], [9.31, 1.137, 22.773], [6.933, 4.638, 23.806], [2.919, 2.635, 19.043], [2.658, 6.384, 24.783], [5.91, 6.355, 22.316], [3.001, 9.671, 19.084], [4.645, 8.202, 18.994], [7.916, 6.568, 18.118], [9.882, 4.676, 20.762], [8.617, 4.827, 19.098], [9.33, 8.198, 22.863], [10.343, 1.136, 24.56], [8.271, 3.116, 21.179], [4.121, 4.642, 20.922], [6.931, 1.138, 23.813], [9.129, 2.885, 24.907], [3.988, 8.136, 24.744], [7.821, 6.39, 23.188], [6.634, 7.822, 19.132], [1.482, 8.082, 21.58], [2.658, 9.882, 24.786], [4.954, 8.126, 22.906], [7.822, 2.887, 23.188], [2.363, 2.852, 20.943], [9.127, 6.38, 24.903], [10.914, 9.8, 20.177], [4.089, 8.086, 21.0], [1.427, 1.122, 21.534], [3.412, 9.867, 22.919], [10.345, 4.636, 24.548], [3.919, 1.075, 20.97], [4.268, 1.115, 18.819], [3.984, 1.134, 24.734], [0.907, 2.878, 23.844], [10.895, 6.456, 20.062], [7.822, 9.888, 23.191], [9.412, 4.623, 22.8], [3.427, 6.361, 22.912], [9.127, 9.882, 24.913], [0.906, 6.383, 23.847], [0.905, 9.882, 23.856], [6.931, 8.138, 23.814], [1.618, 4.631, 25.62], [4.86, 4.651, 22.918], [4.889, 1.125, 22.865], [7.603, 9.8, 19.104], [2.476, 6.368, 20.992], [5.669, 7.486, 15.377], [4.544, 7.642, 16.974], [10.343, 8.136, 24.556], [9.869, 8.062, 20.92], [3.986, 4.638, 24.732], [0.906, 4.334, 16.717], [8.797, 0.923, 19.177], [5.822, 2.341, 18.898], [7.404, 7.242, 16.261], [6.621, 2.676, 15.81], [6.139, 0.621, 15.921], [5.877, 9.89, 22.381], [1.618, 1.136, 25.63], [9.927, 1.076, 20.793], [4.426, 0.879, 16.827], [1.471, 4.64, 21.396], [4.169, 6.652, 13.988], [2.657, 2.883, 24.781], [1.617, 8.13, 25.628], [8.357, 9.758, 21.139], [2.394, 9.874, 21.075], [5.587, 10.052, 19.213], [10.73, 2.856, 20.135], [3.398, 2.897, 22.89], [5.532, 9.398, 14.994], [9.449, 2.673, 17.338], [0.898, 9.527, 16.625], [0.124, 5.712, 12.081], [6.712, 5.087, 14.424], [9.503, 1.259, 15.171], [1.097, 8.157, 18.122], [8.779, 5.56, 13.14], [1.067, 8.205, 12.645], [7.431, 10.293, 17.094], [2.589, 9.034, 14.571], [1.668, 6.805, 16.237], [6.425, 4.07, 19.965], [5.692, 1.07, 12.064], [7.209, 0.733, 13.956], [10.002, 5.72, 14.868], [5.504, 2.81, 13.423], [9.253, 9.04, 15.226], [3.507, 4.727, 17.185], [2.963, 6.802, 19.057]]}, "run_times": ["melt and quench of 2 cells with the learned potential PET-MAD, 64 runs (164 atoms): 2,146 to 8,077 s each on 4 vCPUs (AMD EPYC, Intel Xeon).", "r²SCAN relaxation, 128 runs (164 atoms): 296 to 2,464 s each on 16 vCPUs (AMD EPYC, Intel Xeon).", "HSE06 single point, 4 runs (164 atoms): 992 to 1,272 s each on 16 vCPUs (Intel Xeon)."]}